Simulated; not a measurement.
{"formula": "PrH2", "space_group": "Fm-3m", "property": "relaxed structure and ground state", "method": {"name": "r²SCAN", "program": "our DFT code", "in_general": "The crystal is relaxed with density functional theory in our DFT code, a plane-wave PAW code, using r²SCAN, a meta-GGA functional, with spin. DFT starts from a learned potential's guess (PET-MAD or PET-OMat) where that lies near the starting structure, and from the starting structure too where the guess goes far. A few collinear magnetic orders are tried wherever a moment survives, and the relaxation keeps the starting symmetry unless such an order lowers it. All this is at 0 K, for perfectly ordered crystals, without zero-point energy, spin–orbit coupling, a Hubbard U or long-range dispersion forces.", "caveats": ["Holding 4f in the core leaves false steps in formation energy. Beyond La's own error against measurement, our sesquioxides in plain r²SCAN are bound too weakly by 0.4 eV for each Pr, 0.25 for Nd and 0.1 for Sm, and too strongly by up to 0.1 for Tb to Er and 0.2 for Tm.", "The steps are smaller in alloys. The energy above competing phases mostly cancels these steps. A frozen 4f shell overstates the lanthanides' contraction. In our r²SCAN tests against measured cells, insulators' volumes were typically 2% too large with Pr or Nd and 1 to 2% too small with Dy to Tm, against 0.5% too large with Y, La or Lu.", "Our PAW files hold the 4f electrons of Pr in the core, as those of a trivalent ion, so its 4f moments and levels are left out unless a method treats that shell by name."]}, "notes": ["Pr is calculated as trivalent, with its 4f electrons held in the core, so their moment and levels are left out. Its PAW file is pslibrary's, regenerated by Quantum ESPRESSO 7.5's atomic code with an added f projector that was set by agreement with VASP.", "Holding 4f in the core leaves false steps in formation energy. Beyond La's own error against measurement, our sesquioxides in plain r²SCAN are bound too weakly by 0.4 eV for each Pr, 0.25 for Nd and 0.1 for Sm, and too strongly by up to 0.1 for Tb to Er and 0.2 for Tm. Gd's and Lu's, with 4f in the valence, are 0.15 and 0.2 too weak on that scale. The steps are smaller in alloys. The energy above competing phases mostly cancels these steps. A frozen 4f shell overstates the lanthanides' contraction. In our r²SCAN tests against measured cells, insulators' volumes were typically 2% too large with Pr or Nd and 1 to 2% too small with Dy to Tm, against 0.5% too large with Y, La or Lu."], "values": {"volume_Å3_per_atom": 14.32, "density_g_per_cm3": 5.53, "formation_energy_eV_per_atom": -0.719, "band_gap_eV": 0.0, "magnetic_order_without_4f_moments": "none"}, "structure": {"cell": {"a": 5.559}, "sites": [["Pr", "4a", 0, 0, 0], ["H", "8c", 0.25, 0.25, 0.25]], "relaxed_in": "r²SCAN", "starting_structure": "a measured one, of the deuterated compound, from the Crystallography Open Database", "before_relaxation": {"space_group": "Fm-3m", "cell": {"a": 5.491}, "sites": [["Pr", "4a", 0, 0, 0], ["H", "8c", 0.25, 0.25, 0.25]]}}, "measured": ["Measured at an unlisted temperature: a = 5.491 Å (Arons and Cable, Solid State Communications 55, 835, 1985; COD 1537670). That crystal had deuterium in place of hydrogen. The relaxed volume is 3.8% larger."], "notes_on_the_results": {"notes": ["Relaxed PrH₂: space group Fm-3m, 3 atoms in the primitive cell, 14.32 Å³ per atom, 5.53 g/cm³", "Neighbours: Pr has 8 H at 2.41 Å and 12 Pr at 3.93 Å [PrH₈ cube]. H has 4 Pr at 2.41 Å.", "Formation energy: −0.719 eV per atom, from double hcp Pr (space group P6_3/mmc) and H₂ molecules.", "Magnetism: no moments. No lower state came from starting with parallel spins. Pr's 4f moment is left out, since its 4f electrons are held in the core.", "Band gap (r²SCAN): none, so it is a metal. The density of states at the Fermi level, averaged over about 0.1 eV, is 0.26 per eV per atom."]}, "run_times": {"this_calculation": ["Our DFT code, r²SCAN single point, 4 runs (3 atoms): from 4 s (9×9×9 k-mesh, light settings) to 8 s (9×9×9 k-mesh, spin-polarised, light settings) on 4 vCPUs, summing to 23 s.", "Our DFT code, r²SCAN relaxation, 2 runs (3 atoms): 6 s (1,024 k-points, 5 steps) and 17 s (17×17×17 k-mesh, 4 steps) on 4 vCPUs (Intel Xeon).", "Our DFT code, r²SCAN single point with band energies (3 atoms, 1,024 k-points, bands at 177 k-points): 6 s on 4 vCPUs (Intel Xeon).", "Together these used 3.5 vCPU-minutes."]}}